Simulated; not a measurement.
{"formula": "ZnInP", "space_group": "R-3m", "property": "relaxed structure and formation energy", "method": {"name": "r²SCAN", "program": "dft", "known_error": "On compounds other than oxides and halides in our tests, it missed measured formation enthalpies by 0.06 eV per atom and volumes by 1.6% on average. Its competing phases and elements may have used any of our builds. Put on one zero, their energies agreed within 0.13 meV per atom in nine of ten, but about one magnetic run in fifty ended in another state."}, "notes": ["A learned potential took the relaxation's first steps, and DFT finished it. No distortion of lower symmetry was looked for, except any that an order of spins or orbitals brings, so the crystal may be unstable against one.", "The hull is built from a list of measured and predicted phases of these elements, in the same method. Most of those were relaxed by a learned potential and then loosely by DFT, which in a few left the potential's cell as it was.", "The states at the Fermi level are averaged over about 0.1 eV.", "Our list of phases has no other structure of this formula, so none was compared."], "values": {"formation_energy_eV_per_atom": -0.147, "energy_above_hull_meV_per_atom": 105, "cohesive_energy_eV_per_atom": 2.57, "band_gap_eV": 0.0, "states_at_fermi_level_per_eV_per_atom": 0.19, "unenhanced_sommerfeld_coefficient_mJ_per_K2_per_mol_of_atoms": 0.44, "density_g_per_cm3": 5.58, "volume_Å3_per_atom": 20.94, "magnetic_order": "none", "dimensions_of_bonding": 3, "is_polar": false, "nearest_neighbours_Å": {"Zn–P": 2.42, "In–P": 2.92}, "neighbours": {"Zn": "4 P (3 at 2.42 and 1 at 2.54 Å) and 3 Zn at 2.87 Å [ZnP₄ tetrahedron]", "In": "3 P at 2.92 Å and 3 In at 3.23 Å", "P": "4 Zn (3 at 2.42 and 1 at 2.54 Å) and 3 In at 2.92 Å"}, "shortest_distances_of_other_pairs_Å": {"Zn–In": 3.47}, "lowest_mixture_of_other_formulas": [{"formula": "InP", "space_group": "F-43m", "share_of_atoms": 0.667, "formation_energy_eV_per_atom": -0.378, "structure_is_from": "the Materials Project"}, {"formula": "Zn", "share_of_atoms": 0.333}], "energy_above_that_mixture_meV_per_atom": 105}, "structure": {"cell": {"a": 3.965, "c": 27.689}, "sites": [["Zn", "6c", 0, 0, 0.1353], ["In", "6c", 0, 0, 0.3744], ["P", "6c", 0, 0, 0.2269]], "relaxed_in": "r²SCAN", "before_relaxation": {"source": "a calculated one from the Alexandria database", "space_group": "R-3m", "cell": {"a": 3.998, "c": 28.083}, "sites": [["Zn", "6c", 0, 0, 0.135], ["In", "6c", 0, 0, 0.3749], ["P", "6c", 0, 0, 0.2268]]}}, "notes_on_the_results": {"notes": ["Through its 4 P, Zn shares edges with 3 Zn and 3 In, and corners with 6 Zn (Zn–P–Zn 110°) and 6 In. Through its 3 P, In shares edges with 3 Zn, and corners with 6 Zn and 6 In (In–P–In 86°).", "The formation energy is relative to hcp Zn, tetragonal In and black P (measured enthalpies usually start from red P or else from white P, which lies higher).", "No lower state came from starting with parallel spins.", "Its electrons could fill whole bands, but these overlap the next by at least 1.94 eV."]}, "run_times": {"relaxation_and_ground_state": ["The learned potential PET-MAD, first guess at the structure, which DFT may not use (6 atoms): 14 s on 4 vCPUs (AMD EPYC).", "r²SCAN single point, 5 runs (6 atoms): from 7 s (338 k-points, light settings) to 13 s (784 k-points) on 4 vCPUs (AMD EPYC), summing to 51 s.", "r²SCAN relaxation (6 atoms, 392 k-points, 7 steps): 21 s on 4 vCPUs (AMD EPYC).", "r²SCAN single point with band energies (6 atoms, 432 k-points, bands at 208 k-points): 13 s on 4 vCPUs (AMD EPYC).", "Together these used 6.6 vCPU-minutes."]}}